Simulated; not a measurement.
{"material": "amorphous SiO₂/largely crystalline HfO₂ with an oxide layer of 50% Y and 50% Zr", "family": "dipole layers between amorphous silica and largely crystalline hafnia", "design": {"dopant": "Y", "codopant": "Zr", "share": 50}, "added_cations_1e14_per_cm2": {"Y": 3.63, "Zr": 3.63}, "method": "Learned potentials made this structure. NEP89 quenched the two films, and PET-MAD relaxed them, and then, with every mass set to 25 u, melted the middle of the stack at 5000 K, held it at 3200 K for 4.5 ps, cooled it to 1400 K in 9 ps and then to 100 K, and relaxed it. r²SCAN at 500 eV (PAW, Γ point, dipole correction) then relaxed it for up to 12 steps, towards 0.12 eV/Å. Atoms tagged 0 stayed where the potentials put them, and those tagged 2 moved as one body. The undoped stacks' and crystalline oxides' values were calculated beforehand in the DFT code, with the same PAW files. A threshold shift is the vacuum step of a blank, which is the same stack with a layer of HfO₂, less this stack's.", "check_against_measurements": "This method missed its check: for six elements, differences between mean shifts were 0.32 V off, where 0.25 was allowed and predicting no change gives 0.44. That supports a large change's direction, and not its size. The other quantities are unchecked. Measured with Y alone, in other stacks: −0.14 V for 0.1 nm of its oxide, and −0.22 V for 0.7 nm (Zheng et al., IEEE Transactions on Electron Devices, 2022). No measured shift was compared for Zr.", "limits": "There is no silicon channel, gate metal or fixed charge, and the layer was put at the interface by hand. The potentials have no explicit long-range electrostatics. PET-MAD's energies favour large dipoles more than r²SCAN's do, so it probably exaggerates differences between layers. The slab's free faces can set its gap. The melt's height is fixed by an assumed volume for each oxide, which the added thickness mostly repeats.", "note": "This is one small glass. Its step scatters from glass to glass by 0.6 to 1.2 V, depending on the layer, so only the mean of many is a prediction. A state's shares are as the DFT code divides it among the atoms, and another division would give other shares.", "zero_of_the_shifts": "The blank only adds HfO₂ to HfO₂, which should shift nothing, yet its vacuum step lies 0.26 ± 0.05 V from that of the stack with no layer, for an unknown cause. So the zero of these shifts is unsure by about that much, and those from the blank were mostly more negative than the measured ones.", "threshold_shift_of_all_cells_V": {"mean": -0.286, "standard_error": 0.068, "cells": 128, "mean_from_the_stack_with_no_layer": -0.021}, "r2SCAN": {"vacuum_step_hafnia_less_silica_eV": -1.111, "slab_gap_eV": 3.962, "highest_filled_state_shares": {"O": 0.94, "Si": 0.0, "Hf": 0.05, "Y": 0.01, "Zr": 0.0}, "lowest_empty_state_shares": {"O": 0.39, "Si": 0.0, "Hf": 0.61, "Y": 0.0, "Zr": 0.0}, "threshold_shift_V": 0.161, "largest_force_left_eV_per_angstrom": 0.055, "dopants": {"Y": {"effective_coordination_number": 5.92, "oxygen_bond_angstrom": 2.3, "share_of_its_oxygens_on_Si": 0.43, "share_of_its_oxygens_on_Hf": 0.57}, "Zr": {"effective_coordination_number": 4.72, "oxygen_bond_angstrom": 2.048, "share_of_its_oxygens_on_Si": 0.55, "share_of_its_oxygens_on_Hf": 0.4}}, "Si_O_Si_bridges": 41, "oxygens_on_one_Si": 14, "O_O_bonds": 0}, "structure_from_the_learned_potentials": {"cell_angstrom": [10.5, 10.5, 29.0], "elements": "O O O O Si O O Si O O O Si O O Si O O Si O O O O O O O O O O Si O Si O Si O O Si O Si O O O O Si O Si O O Si O O Si Si Si O O Si O O O O O Si Si O Si Si O Si Si Si O O O O O O O O O O Hf Hf Hf Hf Hf O Hf O O Hf Hf O O O O O O O O Hf O O O Hf Hf O Hf O O Hf Hf O Hf O O Hf O O O O O O Hf O O Hf Hf Hf O O Hf Hf Hf O Hf O O O O O O O O O O Y O Y Zr O O O Zr Zr O O O O O O Y Y Zr O O O", "tags": "0100001010110000100011001011011001110111011010101010100011111110001101102121212122212111221212222211221212211112222121111221121121112222111112211111111111111111111111", "positions_angstrom": [[1.927, 1.31, 7.563], [10.095, 8.368, 9.918], [3.949, 4.829, 5.792], [0.362, 1.265, 5.442], [1.901, 1.433, 5.93], [4.692, 8.739, 5.308], [0.294, 4.4, 11.514], [2.369, 4.428, 5.922], [2.059, 0.213, 14.161], [0.579, 6.617, 7.366], [8.619, 3.126, 12.112], [7.232, 6.252, 10.813], [9.398, 4.539, 7.143], [5.057, 4.369, 7.992], [8.849, 8.543, 5.988], [2.846, 0.21, 5.416], [7.808, 7.182, 9.632], [0.757, 1.27, 8.679], [10.086, 7.746, 5.266], [2.122, 8.178, 5.787], [7.672, 0.966, 14.085], [9.717, 4.82, 13.869], [7.41, 8.107, 5.355], [7.438, 3.297, 8.368], [5.209, 2.825, 10.027], [5.612, 6.641, 6.601], [4.694, 7.91, 9.488], [3.457, 6.799, 11.788], [5.364, 5.053, 6.562], [0.852, 1.896, 12.194], [4.174, 2.822, 11.291], [6.166, 9.104, 7.426], [8.04, 3.655, 6.891], [3.797, 1.228, 11.384], [9.981, 5.814, 9.192], [9.279, 7.351, 8.962], [9.86, 1.13, 7.875], [10.302, 9.772, 10.682], [4.829, 3.396, 12.625], [0.707, 2.634, 9.592], [2.357, 2.89, 5.368], [6.216, 0.559, 12.043], [9.371, 4.572, 12.345], [6.804, 4.389, 6.08], [1.285, 1.568, 13.856], [1.598, 4.3, 7.377], [4.402, 9.206, 11.7], [5.981, 8.136, 6.118], [5.951, 9.399, 14.109], [1.528, 5.65, 5.167], [4.932, 0.119, 11.113], [9.491, 1.085, 6.288], [6.088, 3.839, 9.134], [8.904, 10.156, 5.836], [3.611, 9.394, 7.614], [0.962, 7.053, 5.848], [2.728, 3.528, 11.024], [0.868, 4.907, 18.567], [3.646, 7.827, 14.243], [0.925, 0.053, 9.76], [6.492, 4.999, 10.153], [6.192, 0.438, 13.681], [4.649, 7.707, 11.115], [8.875, 8.168, 7.562], [4.966, 9.235, 8.505], [0.256, 5.11, 7.881], [6.082, 7.1, 11.611], [1.17, 3.119, 11.081], [3.306, 9.262, 6.014], [2.966, 6.644, 13.342], [5.281, 10.446, 9.537], [8.444, 2.309, 6.068], [2.612, 6.653, 23.771], [2.566, 0.233, 20.202], [2.608, 1.404, 23.774], [2.096, 2.863, 14.398], [6.109, 9.093, 23.829], [9.766, 2.763, 19.647], [4.356, 1.443, 21.819], [8.182, 8.757, 18.907], [9.61, 5.282, 22.299], [4.36, 2.696, 23.404], [0.861, 7.945, 23.401], [9.398, 4.348, 18.408], [7.858, 7.946, 23.401], [4.376, 5.873, 17.998], [1.001, 6.552, 19.703], [5.831, 8.088, 19.422], [7.859, 1.446, 21.819], [0.86, 2.695, 23.402], [0.733, 1.353, 19.655], [2.61, 9.094, 23.833], [10.454, 8.929, 15.709], [0.861, 4.167, 22.013], [0.856, 1.444, 21.817], [2.61, 3.845, 23.831], [9.608, 6.65, 23.771], [7.857, 6.695, 21.817], [6.452, 3.332, 15.514], [2.455, 9.321, 18.441], [6.108, 6.652, 23.771], [9.61, 3.841, 23.825], [0.448, 8.047, 18.542], [2.612, 0.032, 22.304], [9.702, 9.368, 17.532], [6.109, 1.403, 23.774], [6.109, 5.282, 22.3], [4.952, 1.202, 14.433], [9.539, 5.858, 20.118], [7.7, 6.95, 19.686], [4.288, 1.42, 19.591], [7.859, 9.419, 22.013], [6.11, 0.032, 22.304], [9.61, 9.09, 23.825], [6.11, 3.844, 23.828], [8.014, 1.372, 19.338], [4.357, 6.693, 21.814], [9.577, 0.225, 20.208], [6.146, 5.605, 20.196], [2.288, 2.477, 18.945], [2.215, 5.591, 16.619], [4.359, 4.166, 22.014], [4.359, 7.944, 23.401], [0.973, 0.052, 18.073], [9.835, 3.75, 16.556], [7.86, 2.696, 23.402], [6.286, 9.507, 17.954], [6.856, 7.893, 15.152], [4.36, 9.417, 22.015], [2.769, 5.35, 20.128], [2.889, 4.249, 18.203], [4.448, 6.726, 19.803], [9.611, 0.032, 22.302], [0.863, 9.418, 22.015], [2.61, 5.281, 22.301], [7.859, 4.168, 22.012], [6.145, 0.515, 20.073], [7.905, 5.796, 18.068], [7.715, 3.123, 18.258], [5.285, 8.564, 16.477], [4.191, 10.429, 18.155], [9.61, 1.4, 23.774], [0.859, 6.693, 21.817], [3.968, 3.685, 16.506], [0.081, 9.476, 12.289], [0.923, 4.607, 15.113], [10.199, 1.531, 14.343], [6.075, 4.401, 17.459], [10.39, 8.237, 13.913], [9.058, 0.31, 10.853], [3.464, 5.348, 14.22], [2.789, 8.431, 16.707], [4.641, 3.328, 14.654], [9.082, 1.319, 12.572], [7.818, 8.954, 16.512], [4.732, 3.234, 18.962], [6.768, 0.872, 17.615], [2.738, 7.861, 19.768], [8.531, 7.718, 14.033], [1.342, 6.746, 13.624], [8.298, 2.087, 16.08], [3.753, 9.809, 15.148], [3.84, 6.684, 16.09], [8.428, 5.761, 11.771], [5.852, 6.183, 15.664], [9.189, 0.828, 17.683]]}, "structure_after_r2SCAN": {"cell_angstrom": [10.5, 10.5, 29.0], "elements": "O O O O Si O O Si O O O Si O O Si O O Si O O O O O O O O O O Si O Si O Si O O Si O Si O O O O Si O Si O O Si O O Si Si Si O O Si O O O O O Si Si O Si Si O Si Si Si O O O O O O O O O O Hf Hf Hf Hf Hf O Hf O O Hf Hf O O O O O O O O Hf O O O Hf Hf O Hf O O Hf Hf O Hf O O Hf O O O O O O Hf O O Hf Hf Hf O O Hf Hf Hf O Hf O O O O O O O O O O Y O Y Zr O O O Zr Zr O O O O O O Y Y Zr O O O", "tags": "0100001010110000100011001011011001110111011010101010100011111110001101102121212122212111221212222211221212211112222121111221121121112222111112211111111111111111111111", "positions_angstrom": [[1.927, 1.31, 7.563], [10.149, 8.334, 9.896], [3.949, 4.829, 5.792], [0.362, 1.265, 5.442], [1.901, 1.433, 5.93], [4.692, 8.739, 5.308], [0.422, 4.445, 11.468], [2.369, 4.428, 5.922], [2.252, 0.206, 13.985], [0.579, 6.617, 7.366], [8.801, 3.099, 12.066], [7.284, 6.219, 10.802], [9.398, 4.539, 7.143], [5.057, 4.369, 7.992], [8.849, 8.543, 5.988], [2.846, 0.21, 5.416], [7.848, 7.142, 9.611], [0.757, 1.27, 8.679], [10.086, 7.746, 5.266], [2.122, 8.178, 5.787], [7.884, 0.968, 13.937], [9.875, 4.837, 13.817], [7.41, 8.107, 5.355], [7.438, 3.297, 8.368], [5.253, 2.761, 9.947], [5.612, 6.641, 6.601], [4.778, 7.902, 9.455], [3.56, 6.781, 11.64], [5.364, 5.053, 6.562], [1.001, 1.912, 12.097], [4.241, 2.822, 11.217], [6.166, 9.104, 7.426], [8.04, 3.655, 6.891], [3.854, 1.239, 11.394], [10.011, 5.794, 9.198], [9.311, 7.329, 8.942], [9.86, 1.13, 7.875], [10.349, 9.77, 10.586], [4.959, 3.449, 12.484], [0.713, 2.644, 9.565], [2.357, 2.89, 5.368], [6.322, 0.605, 11.91], [9.493, 4.569, 12.306], [6.804, 4.389, 6.08], [1.476, 1.573, 13.745], [1.598, 4.3, 7.377], [4.499, 9.222, 11.659], [5.981, 8.136, 6.118], [6.165, 9.425, 13.927], [1.528, 5.65, 5.167], [4.994, 0.148, 11.07], [9.491, 1.085, 6.288], [6.099, 3.841, 9.121], [8.904, 10.156, 5.836], [3.611, 9.394, 7.614], [0.962, 7.053, 5.848], [2.818, 3.549, 10.908], [1.181, 4.97, 18.41], [3.845, 7.841, 14.049], [0.994, 0.027, 9.693], [6.472, 4.998, 10.159], [6.399, 0.472, 13.539], [4.762, 7.725, 11.075], [8.875, 8.168, 7.562], [4.966, 9.235, 8.505], [0.256, 5.11, 7.881], [6.184, 7.126, 11.61], [1.264, 3.154, 11.013], [3.306, 9.262, 6.014], [3.124, 6.648, 13.202], [5.272, 10.475, 9.487], [8.444, 2.309, 6.068], [2.949, 6.788, 23.518], [2.893, 0.332, 19.95], [2.945, 1.538, 23.521], [2.294, 2.865, 14.254], [6.446, 9.228, 23.576], [10.082, 2.854, 19.418], [4.694, 1.578, 21.566], [8.485, 8.875, 18.687], [9.947, 5.416, 22.046], [4.697, 2.831, 23.151], [1.198, 8.08, 23.148], [9.715, 4.443, 18.198], [8.196, 8.081, 23.148], [4.698, 5.946, 17.777], [1.326, 6.659, 19.461], [6.15, 8.196, 19.181], [8.196, 1.58, 21.566], [1.197, 2.83, 23.149], [1.056, 1.46, 19.406], [2.947, 9.228, 23.58], [10.693, 8.968, 15.533], [1.198, 4.302, 21.76], [1.193, 1.579, 21.564], [2.947, 3.979, 23.578], [9.946, 6.784, 23.518], [8.194, 6.83, 21.564], [6.751, 3.399, 15.311], [2.758, 9.424, 18.21], [6.445, 6.787, 23.518], [9.947, 3.976, 23.572], [0.753, 8.154, 18.326], [2.949, 0.166, 22.052], [9.989, 9.47, 17.345], [6.446, 1.538, 23.521], [6.447, 5.417, 22.047], [5.189, 1.248, 14.319], [9.856, 5.979, 19.875], [8.024, 7.055, 19.435], [4.612, 1.509, 19.334], [8.196, 9.553, 21.76], [6.447, 0.167, 22.051], [9.947, 9.224, 23.572], [6.447, 3.978, 23.575], [8.327, 1.465, 19.097], [4.695, 6.828, 21.561], [9.917, 0.317, 19.95], [6.48, 5.721, 19.944], [2.628, 2.539, 18.679], [2.485, 5.668, 16.468], [4.696, 4.301, 21.761], [4.696, 8.079, 23.148], [1.28, 0.15, 17.827], [10.19, 3.81, 16.387], [8.197, 2.831, 23.149], [6.568, 9.593, 17.704], [7.094, 7.929, 14.956], [4.697, 9.551, 21.762], [3.109, 5.462, 19.893], [3.194, 4.337, 18.017], [4.778, 6.839, 19.555], [9.948, 0.166, 22.049], [1.201, 9.553, 21.762], [2.947, 5.416, 22.048], [8.196, 4.303, 21.759], [6.458, 0.608, 19.835], [8.227, 5.903, 17.816], [8.037, 3.218, 18.025], [5.536, 8.576, 16.277], [4.493, 10.522, 17.885], [9.947, 1.534, 23.521], [1.196, 6.827, 21.564], [4.253, 3.768, 16.315], [0.17, 9.608, 12.196], [1.213, 4.668, 14.923], [10.403, 1.522, 14.252], [6.391, 4.489, 17.253], [10.596, 8.278, 13.759], [9.106, 0.306, 10.716], [3.621, 5.361, 14.073], [3.052, 8.494, 16.499], [4.93, 3.38, 14.505], [9.291, 1.28, 12.452], [8.073, 9.0, 16.294], [5.057, 3.331, 18.758], [7.077, 0.957, 17.395], [3.06, 7.96, 19.522], [8.748, 7.764, 13.819], [1.51, 6.755, 13.482], [8.623, 2.193, 15.864], [3.972, 9.836, 14.941], [4.109, 6.741, 15.901], [8.483, 5.702, 11.735], [6.092, 6.207, 15.418], [9.494, 0.926, 17.451]]}, "run_times": ["melt and quench of 2 cells with the learned potential PET-MAD, 64 runs (166 atoms): 2,063 to 6,118 s each on 4 vCPUs (AMD EPYC, Intel Xeon).", "r²SCAN relaxation, 128 runs (166 atoms): 125 to 1,102 s each on 16 vCPUs (AMD EPYC, Intel Xeon).", "HSE06 single point, 4 runs (166 atoms): 423 to 1,475 s each on 16 vCPUs (AMD EPYC, Intel Xeon)."]}